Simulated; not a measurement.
{"material": "P6₃/mmc V₂AlC(0001) on Cmmm BiTi₈O₇(010)", "family": "joints between two conductors", "design": {"substrate": "BiTi8O7", "film": "V2AlC", "fit": 1}, "method": "One abrupt interface between two stoichiometric slabs in vacuum, at 0 K, with the film strained to the substrate. Indices are on the axes of each space group's standard setting. Each crystal was relaxed beforehand in r²SCAN+rVV10 in VASP. The learned potential PET-MAD ranked its faces and endings, and with D3 chose the arrangement, and but for magnetic metals and some other magnets set the film's thinning and inner displacements and each slab's far face, which DFT holds as they are. r²SCAN+rVV10 in our DFT code (PAW, 480 eV, dipole correction) relaxed up to 6 Å on each side of the interface, and the same atoms of each slab alone, for up to three pairs of endings. The values are those of the pair with the highest work of separation less the cost of its two cuts, which is the potential's less what the bare slabs gain in DFT.", "check_against_measurements": {"summary": "The works were compared with published values for 30 pairs. The 6 pairs of solid elements, whose values rest on estimated surface energies, were 0.27 J/m² off (root mean square), but the 24 of a metal on a carbide, nitride or boride, mostly measured as liquid drops and then raised by 28% (the median by which the solid metals' calculated surface energies exceed their liquids' measured surface tensions), were 1.3 J/m² too high on average, and their differences hardly beat predicting none (1.15 against 1.26 J/m²). The work functions of 41 faces, nearly all of elements, were 0.31 eV off, and 0.11 eV too low on average. Works between other compounds, and the distance, are unchecked. About a fifth of the library was added after this comparison: most of its magnets, ordered alloys and semimetals, every crystal of over 24 atoms, and those with Pr, Nd or a noble gas.", "properties": {"work of separation": {"bar": "missed, with an error in a change of 1.18 J/m², against a bar of 0.45 and 1.44 for predicting no change", "least_change_taken_as_resolved": "1.45 J/m²"}, "contact potential": {"bar": "missed, with an error in a change of 0.41 eV, against a bar of 0.30 and 0.82 for predicting no change", "least_change_taken_as_resolved": "0.45 eV"}}}, "warnings": ["Nothing tests how far the two crystals would react in time, or whether this interface could be grown. Other faces, endings or oxygen contents can give very different values."], "substrate": {"formula": "BiTi8O7", "space_group": "Cmmm", "lattice_lengths_A": [7.797, 16.784, 3.012], "face": "(010)", "cells_in_the_ending": 1, "outer_planes_before_relaxing": "BiTi₂O, O₂ at 2.0 Å, Ti₂O at 2.9 Å", "on_the_relaxed_bare_face": "each element's outermost atom lies at a depth of 0.0 Å for Bi, 0.1 Å for O and 0.4 Å for Ti", "bare_work_function_eV": 3.16}, "film": {"formula": "V2AlC", "space_group": "P6_3/mmc", "lattice_lengths_A": [2.88, 2.88, 13.097], "face": "(0001)", "cells_in_the_ending": 1, "outer_planes_before_relaxing": "V, C at 1.1 Å, V at 2.3 Å", "on_the_relaxed_bare_face": "each element's outermost atom lies at a depth of 0.0 Å for V, 1.0 Å for C and 4.2 Å for Al", "note": "The lattice lengths are the unstrained crystal's, and the bare levels the strained film's.", "bare_work_function_eV": 4.77}, "fit": "6 cells of V₂AlC(0001) on 2 of BiTi₈O₇(010), with [11-20] along [001], in 47.0 Å² and 112 atoms; the film is strained by +4.6% and +4.2% in the plane and −2.8% along its normal", "values": {"work_of_separation_J_per_m2": 3.49, "shortest_distance_across_A": 2.21, "contact_potential_eV": 1.61}, "standard_errors": {}, "definitions": {"work_of_separation_J_per_m2": "The energy to part the interface into two relaxed slabs, with the film still strained.", "shortest_distance_across_A": "The shortest distance between an atom of the substrate and one of the film.", "contact_potential_eV": "The film's work function less the substrate's, on the bare faces that join."}, "search": ["the learned potential PET-MAD, with D3's dispersion, relaxed 32 placings of 4 pairs of endings, and has a work of separation of 3.92 J/m² for this one", "BiTi₈O₇ ends, before relaxing and in one cell of its face, in BiTi₂O, O₂ at 2.0 Å, Ti₂O at 2.9 Å", "V₂AlC ends, before relaxing and in one cell of its face, in V, C at 1.1 Å, V at 2.3 Å"], "other_endings": ["in the same DFT with BiTi₈O₇ ending in O₂, Ti₂O at 0.9 Å, Ti at 1.4 Å, Ti at 3.0 Å, which ranks 0.87 J/m² behind: contact potential +0.60 eV and work of separation 2.59 J/m², with a bare work function of 4.17 eV for BiTi₈O₇ and V–O nearest across (its joined cell's furthest atom, of O, moved 0.29 Å)"], "bonding": "shortest distance across 2.21 Å (V–O, the film's atom first); contacts within 1.17 times their covalent radii and 0.7 Å of both atoms' shortest: V–O 4.3 per nm² at 2.21 Å, V–Ti 17.0 per nm² at 2.68–2.81 Å, V–Bi 8.5 per nm² at 2.81–2.83 Å", "structure": {"cell_A": [[3.012, 0.0, 0.0], [0.0, 15.595, 0.0], [0.0, 0.0, 40.96]], "symbols": "O O Ti Ti O Ti Ti O Ti Ti O O Bi Ti Ti O O O Ti Ti O Ti Ti O Ti Ti O O Bi Ti Ti O O O Ti Ti O Ti Ti O Ti Ti O O Bi Ti Ti O O O Ti Ti O Ti Ti O Ti Ti O O Bi Ti Ti O Al V C V Al V C V Al V C V Al V C V Al V C V Al V C V Al V C V Al V C V Al V C V Al V C V Al V C V Al V C V", "substrate_atoms": 64, "positions_from_the_learned_potential_A": [[1.51, 5.39, 6.68], [1.51, 2.41, 6.68], [0.0, 6.32, 7.5], [0.0, 1.49, 7.5], [1.51, 7.8, 7.59], [1.51, 3.9, 7.89], [1.51, 0.0, 9.58], [1.51, 3.91, 9.93], [0.0, 5.33, 10.04], [0.0, 2.48, 10.04], [1.51, 6.39, 10.94], [1.51, 1.42, 10.94], [0.0, 3.9, 12.95], [1.51, 1.37, 12.95], [1.51, 6.43, 12.95], [0.0, 7.8, 12.95], [1.51, 1.37, 14.96], [1.51, 6.42, 14.96], [0.0, 2.47, 15.82], [0.0, 5.33, 15.82], [1.51, 3.9, 15.92], [1.51, 7.8, 16.38], [1.53, 3.9, 17.91], [1.5, 7.8, 18.34], [0.04, 1.45, 18.45], [0.02, 6.35, 18.45], [1.56, 2.52, 19.3], [1.54, 5.28, 19.31], [0.07, 0.01, 21.29], [1.66, 5.26, 21.33], [1.69, 2.52, 21.32], [0.18, 3.89, 21.38], [1.51, 13.19, 6.68], [1.51, 10.21, 6.68], [0.0, 14.12, 7.5], [0.0, 9.28, 7.5], [1.51, 0.01, 7.59], [1.51, 11.7, 7.89], [1.51, 7.8, 9.58], [1.51, 11.7, 9.93], [0.0, 13.13, 10.04], [0.0, 10.28, 10.04], [1.51, 14.19, 10.94], [1.51, 9.22, 10.94], [0.0, 11.7, 12.95], [1.51, 9.17, 12.95], [1.51, 14.23, 12.95], [0.0, 15.6, 12.95], [1.51, 9.17, 14.96], [1.51, 14.22, 14.96], [0.0, 10.26, 15.82], [0.0, 13.13, 15.82], [1.51, 11.7, 15.92], [1.51, 15.6, 16.38], [1.48, 11.7, 17.92], [1.51, 0.0, 18.34], [2.98, 9.25, 18.45], [2.99, 14.15, 18.45], [1.45, 10.32, 19.3], [1.47, 13.08, 19.3], [2.94, 7.8, 21.29], [1.34, 13.06, 21.33], [1.31, 10.32, 21.32], [2.82, 11.68, 21.37], [0.75, 5.6, 34.28], [2.25, 6.46, 32.11], [0.75, 7.32, 31.04], [0.75, 5.59, 29.97], [2.25, 6.46, 27.85], [0.72, 5.57, 25.71], [0.78, 7.32, 24.68], [2.28, 6.45, 23.65], [2.26, 3.0, 34.28], [0.75, 3.86, 32.11], [2.25, 4.73, 31.04], [2.25, 2.99, 29.97], [0.74, 3.86, 27.85], [2.21, 3.01, 25.7], [2.18, 4.71, 24.64], [0.61, 3.86, 23.5], [0.75, 0.4, 34.28], [2.25, 1.26, 32.11], [0.75, 2.13, 31.04], [0.75, 0.39, 29.97], [2.25, 1.26, 27.85], [0.72, 0.39, 25.73], [0.72, 2.14, 24.66], [2.25, 1.29, 23.65], [2.26, 13.4, 34.28], [0.75, 14.26, 32.11], [2.25, 15.12, 31.04], [2.25, 13.39, 29.97], [0.74, 14.25, 27.85], [2.28, 13.37, 25.71], [2.22, 15.12, 24.68], [0.72, 14.24, 23.65], [0.75, 10.8, 34.28], [2.25, 11.66, 32.11], [0.75, 12.52, 31.04], [0.75, 10.79, 29.97], [2.25, 11.65, 27.85], [0.79, 10.81, 25.7], [0.82, 12.51, 24.64], [2.4, 11.65, 23.5], [2.26, 8.2, 34.28], [0.75, 9.06, 32.11], [2.25, 9.92, 31.04], [2.25, 8.19, 29.97], [0.74, 9.05, 27.85], [2.28, 8.19, 25.74], [2.28, 9.94, 24.66], [0.74, 9.08, 23.65]], "relaxed_positions_A": [[1.51, 5.39, 6.68], [1.51, 2.41, 6.68], [0.0, 6.32, 7.5], [0.0, 1.49, 7.5], [1.51, 7.8, 7.59], [1.51, 3.9, 7.89], [1.51, 0.0, 9.58], [1.51, 3.91, 9.93], [0.0, 5.33, 10.04], [0.0, 2.48, 10.04], [1.51, 6.39, 10.94], [1.51, 1.42, 10.94], [0.0, 3.9, 12.95], [1.51, 1.37, 12.95], [1.51, 6.43, 12.95], [0.0, 7.8, 12.95], [1.51, 1.37, 14.96], [1.51, 6.42, 14.96], [0.0, 2.47, 15.82], [0.0, 5.33, 15.82], [1.51, 3.9, 15.92], [1.51, 7.8, 16.38], [1.53, 3.9, 17.91], [1.5, 7.8, 18.37], [0.04, 1.45, 18.45], [0.02, 6.35, 18.46], [1.57, 2.52, 19.29], [1.55, 5.28, 19.3], [0.09, 0.02, 21.32], [1.7, 5.25, 21.37], [1.74, 2.55, 21.37], [0.22, 3.89, 21.36], [1.51, 13.19, 6.68], [1.51, 10.21, 6.68], [0.0, 14.12, 7.5], [0.0, 9.28, 7.5], [1.51, 0.01, 7.59], [1.51, 11.7, 7.89], [1.51, 7.8, 9.58], [1.51, 11.7, 9.93], [0.0, 13.13, 10.04], [0.0, 10.28, 10.04], [1.51, 14.19, 10.94], [1.51, 9.22, 10.94], [0.0, 11.7, 12.95], [1.51, 9.17, 12.95], [1.51, 14.23, 12.95], [0.0, 15.6, 12.95], [1.51, 9.17, 14.96], [1.51, 14.22, 14.96], [0.0, 10.26, 15.82], [0.0, 13.13, 15.82], [1.51, 11.7, 15.92], [1.51, 15.6, 16.38], [1.48, 11.7, 17.91], [1.51, -0.0, 18.37], [2.97, 9.25, 18.45], [2.99, 14.14, 18.46], [1.44, 10.32, 19.29], [1.47, 13.08, 19.3], [2.92, 7.81, 21.32], [1.31, 13.05, 21.37], [1.27, 10.34, 21.37], [2.79, 11.69, 21.36], [0.76, 5.59, 34.32], [2.26, 6.44, 32.16], [0.75, 7.31, 31.09], [0.75, 5.58, 30.02], [2.25, 6.44, 27.89], [0.72, 5.56, 25.77], [0.78, 7.31, 24.75], [2.28, 6.44, 23.7], [2.26, 2.99, 34.32], [0.75, 3.85, 32.16], [2.26, 4.71, 31.09], [2.26, 2.98, 30.02], [0.75, 3.84, 27.89], [2.2, 3.0, 25.75], [2.19, 4.7, 24.68], [0.61, 3.84, 23.54], [0.76, 0.39, 34.32], [2.26, 1.25, 32.16], [0.75, 2.11, 31.09], [0.75, 0.38, 30.02], [2.25, 1.24, 27.89], [0.72, 0.38, 25.8], [0.7, 2.12, 24.7], [2.22, 1.26, 23.68], [2.26, 13.38, 34.32], [0.75, 14.24, 32.16], [2.26, 15.11, 31.09], [2.26, 13.37, 30.02], [0.75, 14.24, 27.89], [2.28, 13.35, 25.77], [2.22, 15.11, 24.75], [0.72, 14.24, 23.7], [0.76, 10.78, 34.32], [2.26, 11.64, 32.16], [0.75, 12.51, 31.09], [0.75, 10.77, 30.02], [2.25, 11.64, 27.89], [0.81, 10.79, 25.75], [0.82, 12.5, 24.69], [2.4, 11.64, 23.54], [2.26, 8.18, 34.32], [0.75, 9.04, 32.16], [2.26, 9.91, 31.09], [2.26, 8.18, 30.02], [0.75, 9.04, 27.89], [2.28, 8.18, 25.8], [2.3, 9.92, 24.7], [0.78, 9.06, 23.68]], "largest_force_eV_per_A": 0.026}, "run_times": ["structure search with the learned potential PET-MAD and D3 (112 atoms): 156 s on 16 vCPUs (AMD EPYC).", "r²SCAN+rVV10 relaxation of a slab in our DFT code, 5 runs (48 to 112 atoms): 39 to 692 s each on 16 vCPUs (AMD EPYC, Intel Xeon).", "r²SCAN+rVV10 single point of a slab in our DFT code, 5 runs (48 to 112 atoms): 55 to 299 s each on 16 vCPUs (AMD EPYC, Intel Xeon)."]}